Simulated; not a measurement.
{"formula": "Li2In2SiS6", "space_group": "Cc", "property": "Pockels effect", "method": {"name": "r²SCAN perturbation theory for χ⁽²⁾, the Raman tensors, the Born charges and the vibrations at Γ, in a clamped cell at 0 K and at low optical frequency", "program": "The DFT code, with our own scripts for combining those by Veithen, Gonze and Ghosez's formula", "known_error": "In our tests on ten bulk crystals with gaps over 1.5 eV in r²SCAN, a main entry was typically 16% from the measured one and 0.6 to 1.3 times it, but three or four times off against films of AlN and GaN, and other entries were rougher."}, "notes": ["r is in Voigt's notation, with x along a, y along b and z normal to both. Symmetry gives the entries that aren't listed, and all change sign in the inverted crystal.", "Each largest value is over all polarisations of the light and directions of the field. The field's sense, which isn't given, is the one that makes r positive, and its parts' signs follow that.", "A field E changes the refractive index n by −n³rE/2.", "The electrons' and the ions' parts are given for the six largest entries only.", "The remaining notes are on the crystal's structure and ground state.", "The gap in r²SCAN is typically 20 to 30% too narrow, by our tests."], "values": {"largest_r_pm_per_V": 1.94, "largest_n3r_pm_per_V": 19.8, "largest_n3r_over_the_permittivity_along_the_field_pm_per_V": 2.03, "of_the_largest_r": {"light_polarised": "at θ = 66° from z and φ = 0° from x", "field": "at θ = 67° from z and φ = 180° from x", "electrons_part_pm_per_V": 1.19, "ions_part_pm_per_V": 0.75, "clamped_permittivity_along_the_field": 9.94, "vibrations_that_give_most": [{"frequency_cm-1": 70, "part_pm_per_V": 0.83, "kinetic_energy": "67% on S and 24% on In"}, {"frequency_cm-1": 305, "part_pm_per_V": -0.54, "kinetic_energy": "57% on Li and 38% on S"}]}, "of_the_largest_n3r_over_the_permittivity": {"light_polarised": "at θ = 77° from z and φ = 0° from x", "field": "along a", "refractive_index": 2.175, "r_pm_per_V": 1.87, "electrons_part_pm_per_V": 1.18, "ions_part_pm_per_V": 0.7, "clamped_permittivity_along_the_field": 9.48, "vibrations_that_give_most": [{"frequency_cm-1": 70, "part_pm_per_V": 0.77, "kinetic_energy": "67% on S and 24% on In"}, {"frequency_cm-1": 305, "part_pm_per_V": -0.45, "kinetic_energy": "57% on Li and 38% on S"}]}, "r_pm_per_V": {"r11": -1.68, "r53": 1.08, "r31": 1.07, "r33": 1.04, "r51": -0.76, "r42": -0.48, "r23": -0.45, "r62": -0.37, "r13": -0.25, "r21": 0.08}, "electrons_parts_pm_per_V": {"r11": -1.08, "r53": 0.77, "r31": 0.71, "r33": 1.2, "r51": -0.42, "r42": -0.4}, "ions_parts_pm_per_V": {"r11": -0.59, "r53": 0.31, "r31": 0.37, "r33": -0.16, "r51": -0.34, "r42": -0.09}, "refractive_indices_for_light_polarised": {"along b": 2.086, "at θ = 54° from z and φ = 0° from x": 2.164, "at θ = 36° from z and φ = 180° from x": 2.237}}, "structure": {"cell": {"a": 12.17, "b": 7.077, "c": 12.15, "beta": 110.04}, "sites": [["Li", "4a", 0, 0.101, 0], ["Li", "4a", 0.2082, 0.2937, 0.6599], ["In", "4a", 0.0218, 0.4022, 0.3093], ["In", "4a", 0.344, 0.0694, 0.0046], ["Si", "4a", 0.2741, 0.2322, 0.2483], ["S", "4a", 0.0159, 0.2545, 0.4916], ["S", "4a", 0.2007, 0.2563, 0.0638], ["S", "4a", 0.2065, 0.0142, 0.7998], ["S", "4a", 0.2259, 0.4768, 0.3226], ["S", "4a", 0.3953, 0.2293, 0.6189], ["S", "4a", 0.4587, 0.2428, 0.3046]], "relaxed_in": "r²SCAN", "starting_structure": "a measured one from the Crystallography Open Database"}, "ground_state": {"method": "r²SCAN", "program": "dft", "energy_above_hull_meV_per_atom": 0, "magnetic_order": "none"}, "notes_on_the_results": {"notes": ["The electrons' response keeps r²SCAN's own gap, which is about 2.6 eV on its k-mesh, though a mesh can miss the band edges. The cell is clamped, as above its acoustic resonances, so the part that a piezoelectric strain adds is left out.", "The product n³r is largest for about the same light and field as r.", "An assumed error of 0.06 eV/Å² in the force constants could change the r in the largest n³r over the permittivity by about 0.20 pm/V."]}, "run_times": {"this_property": ["r²SCAN DFPT Raman tensors and χ⁽²⁾ with their ground state (22 atoms, 32 k-points, further k-points of its own for the field's response): 4.1 min on 16 vCPUs (AMD EPYC).", "r²SCAN DFPT Γ-point phonons, permittivity and Born charges with their ground state (22 atoms, 32 k-points, further k-points of its own for the field's response): 8 s on one H100 GPU.", "Together these used 66 vCPU-minutes and 8 s of an H100."]}}